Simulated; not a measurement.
{"formula": "Li2BeSiO4", "space_group": "Pc", "property": "electric field gradients and quadrupole couplings", "method": {"name": "r²SCAN", "program": "dft", "known_error": "In our tests on 74 crystals, 83 quadrupole couplings of various elements lay typically 10% from the measured ones, and within 25% four times in five, though small ones can be far off."}, "notes": ["The gradients are for atoms at rest. Vzz is the tensor's principal value of largest size. A coupling is the size of eQVzz/h, for the isotope's tabulated quadrupole moment Q (Stone, IAEA, INDC(NDS)-0833, 2021). A site's number counts its element's sites in the structure's order.", "The remaining notes are on the crystal's structure and ground state.", "The gap in r²SCAN is typically 20 to 30% too narrow, by our tests."], "caution": "Some of these results are doubtful; see the notes after them.", "values": {"sites": {"Li1": {"Vzz_1e21_V_per_m2": 0.062, "asymmetry": 0.8, "Vzz_axis": "at 57° to its shortest bond (to O)", "isotope": "7Li", "quadrupole_coupling_size_MHz": 0.06, "highest_NQR_line_MHz": 0.033}, "Li2": {"Vzz_1e21_V_per_m2": -0.089, "asymmetry": 0.55, "Vzz_axis": "at 32° to its shortest bond (to O)", "isotope": "7Li", "quadrupole_coupling_size_MHz": 0.086, "highest_NQR_line_MHz": 0.045}, "Be": {"Vzz_1e21_V_per_m2": -0.024, "asymmetry": 0.96, "isotope": "9Be", "quadrupole_coupling_size_MHz": 0.03, "highest_NQR_line_MHz": 0.017}, "Si": {"Vzz_1e21_V_per_m2": -0.34, "asymmetry": 0.8}, "O1": {"Vzz_1e21_V_per_m2": 5.13, "asymmetry": 0.5, "isotope": "17O", "quadrupole_coupling_size_MHz": 3.17, "highest_NQR_line_MHz": 0.912}, "O2": {"Vzz_1e21_V_per_m2": 5.07, "asymmetry": 0.38, "isotope": "17O", "quadrupole_coupling_size_MHz": 3.14, "highest_NQR_line_MHz": 0.916}, "O3": {"Vzz_1e21_V_per_m2": 5.03, "asymmetry": 0.36, "isotope": "17O", "quadrupole_coupling_size_MHz": 3.11, "highest_NQR_line_MHz": 0.911}, "O4": {"Vzz_1e21_V_per_m2": 5.19, "asymmetry": 0.39, "isotope": "17O", "quadrupole_coupling_size_MHz": 3.21, "highest_NQR_line_MHz": 0.937}}}, "structure": {"cell": {"a": 4.691, "b": 4.933, "c": 7.675, "beta": 127.68}, "sites": [["Li", "2a", 0, 0.1649, 0], ["Li", "2a", 0.2525, 0.3243, 0.7523], ["Be", "2a", 0.5118, 0.1792, 0.5012], ["Si", "2a", 0.7609, 0.3209, 0.2501], ["O", "2a", 0.1371, 0.3006, 0.2805], ["O", "2a", 0.4536, 0.1423, 0.0341], ["O", "2a", 0.6398, 0.361, 0.7197], ["O", "2a", 0.8272, 0.1995, 0.4697]], "relaxed_in": "r²SCAN", "starting_structure": "a calculated one from the Materials Project"}, "ground_state": {"method": "r²SCAN", "program": "dft", "energy_above_hull_meV_per_atom": 0, "magnetic_order": "none"}, "notes_on_the_results": {"notes": ["Where the asymmetry is near 1, Vzz's sign and axis say little."]}, "run_times": {"this_property": ["r²SCAN single point with electric field gradients (16 atoms, 256 k-points): 13 s on 4 vCPUs (AMD EPYC)."]}}